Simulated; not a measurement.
{"material": "amorphous SiO₂/largely crystalline HfO₂ with an oxide layer of 50% Lu and 50% Ti", "family": "dipole layers between amorphous silica and largely crystalline hafnia", "design": {"dopant": "Lu", "codopant": "Ti", "share": 50}, "added_cations_1e14_per_cm2": {"Lu": 3.63, "Ti": 3.63}, "method": "Learned potentials made this structure. NEP89 quenched the two films, and PET-MAD relaxed them, and then, with every mass set to 25 u, melted the middle of the stack at 5000 K, held it at 3200 K for 4.5 ps, cooled it to 1400 K in 9 ps and then to 100 K, and relaxed it. r²SCAN at 500 eV (PAW, Γ point, dipole correction) then relaxed it for up to 12 steps, towards 0.12 eV/Å. Atoms tagged 0 stayed where the potentials put them, and those tagged 2 moved as one body. The undoped stacks' and crystalline oxides' values were calculated beforehand in the DFT code, with the same PAW files. A threshold shift is the vacuum step of a blank, which is the same stack with a layer of HfO₂, less this stack's.", "check_against_measurements": "This method missed its check: for six elements, differences between mean shifts were 0.32 V off, where 0.25 was allowed and predicting no change gives 0.44. That supports a large change's direction, and not its size. The other quantities are unchecked. No measured shift was compared for Lu. Measured with Ti alone, in other stacks: about +0.25 V for 1 nm of its oxide (Maeng et al., Applied Physics Letters 96, 082905, 2010).", "limits": "There is no silicon channel, gate metal or fixed charge, and the layer was put at the interface by hand. The potentials have no explicit long-range electrostatics. PET-MAD's energies favour large dipoles more than r²SCAN's do, so it probably exaggerates differences between layers. The slab's free faces can set its gap. The melt's height is fixed by an assumed volume for each oxide, which the added thickness mostly repeats.", "note": "This is one small glass. Its step scatters from glass to glass by 0.6 to 1.2 V, depending on the layer, so only the mean of many is a prediction. A state's shares are as the DFT code divides it among the atoms, and another division would give other shares.", "zero_of_the_shifts": "The blank only adds HfO₂ to HfO₂, which should shift nothing, yet its vacuum step lies 0.26 ± 0.05 V from that of the stack with no layer, for an unknown cause. So the zero of these shifts is unsure by about that much, and those from the blank were mostly more negative than the measured ones. This layer's mean shift is negative from the blank and positive from the stack with no layer, so the calculation doesn't show which way it moves a threshold.", "threshold_shift_of_all_cells_V": {"mean": -0.128, "standard_error": 0.069, "cells": 127, "mean_from_the_stack_with_no_layer": 0.135}, "r2SCAN": {"vacuum_step_hafnia_less_silica_eV": -2.369, "slab_gap_eV": 2.757, "highest_filled_state_shares": {"O": 0.92, "Si": 0.02, "Hf": 0.01, "Lu": 0.05, "Ti": 0.0}, "lowest_empty_state_shares": {"O": 0.22, "Si": 0.0, "Hf": 0.03, "Lu": 0.0, "Ti": 0.74}, "threshold_shift_V": 1.198, "largest_force_left_eV_per_angstrom": 0.108, "dopants": {"Lu": {"effective_coordination_number": 5.2, "oxygen_bond_angstrom": 2.188, "share_of_its_oxygens_on_Si": 0.33, "share_of_its_oxygens_on_Hf": 0.56}, "Ti": {"effective_coordination_number": 4.51, "oxygen_bond_angstrom": 1.872, "share_of_its_oxygens_on_Si": 0.29, "share_of_its_oxygens_on_Hf": 0.57}}, "Si_O_Si_bridges": 42, "oxygens_on_one_Si": 12, "O_O_bonds": 0}, "structure_from_the_learned_potentials": {"cell_angstrom": [10.5, 10.5, 29.0], "elements": "O O O O O Si Si O O O O O O O Si O O Si O O O Si Si Si Si O O Si O O O Si O Si O O O O O O O Si O O O Si O Si O O Si Si O O Si O Si O O Si Si O O O Si O Si O O Si O Si Hf Hf Hf Hf Hf O O O O Hf O O Hf O Hf Hf Hf O O O O Hf O Hf O O O O O O O O O O O O O O O Hf Hf O Hf O Hf O O O Hf O Hf O O O O Hf O Hf O Hf Hf Hf O O O O O O O O O Hf O Lu Lu O O O O O Ti O Ti Lu Lu O O O O O Ti Ti O O", "tags": "1110111100111110000111101000101100000110110110000100000100101100011000012121212121222121221112221112222122112112122122121111221111112122122122111111111111111111111111", "positions_angstrom": [[7.024, 3.422, 11.727], [2.751, 9.413, 10.815], [2.025, 4.683, 10.256], [6.349, 4.383, 5.887], [6.89, 9.08, 9.255], [3.317, 8.158, 11.701], [1.818, 5.388, 11.714], [4.735, 7.546, 11.224], [3.03, 7.819, 6.24], [0.044, 4.913, 8.618], [0.125, 0.492, 9.736], [1.497, 2.376, 13.805], [8.143, 0.647, 10.455], [9.311, 3.068, 13.837], [2.358, 3.719, 14.202], [4.617, 9.996, 6.408], [5.6, 1.878, 5.894], [1.66, 4.864, 8.674], [2.139, 3.711, 7.642], [6.782, 6.31, 12.398], [7.23, 9.189, 11.924], [10.432, 1.968, 13.482], [2.623, 9.781, 9.222], [7.954, 4.515, 6.152], [5.784, 6.307, 11.066], [3.749, 8.804, 8.589], [10.024, 2.492, 7.573], [2.183, 3.877, 6.021], [4.755, 2.405, 10.391], [4.959, 3.397, 7.967], [10.142, 0.853, 14.634], [0.836, 4.116, 16.615], [3.728, 3.622, 5.591], [8.817, 10.15, 6.288], [9.662, 0.844, 5.556], [1.021, 2.878, 5.426], [1.15, 9.013, 8.586], [4.976, 4.892, 11.146], [6.485, 6.538, 9.595], [2.187, 6.271, 8.079], [9.334, 7.748, 13.604], [5.435, 3.343, 11.529], [5.723, 0.973, 8.366], [9.282, 8.77, 10.156], [2.105, 1.312, 17.623], [6.803, 7.678, 8.439], [1.872, 5.429, 5.612], [10.202, 9.527, 9.07], [5.679, 7.827, 7.27], [4.865, 2.686, 12.914], [5.149, 3.364, 6.339], [10.038, 2.383, 5.946], [9.385, 9.998, 7.789], [8.171, 4.303, 7.767], [5.798, 0.552, 6.784], [3.164, 0.87, 8.908], [9.48, 3.697, 8.515], [8.848, 3.365, 5.406], [9.34, 2.954, 9.947], [4.233, 8.568, 7.075], [7.829, 9.541, 10.506], [0.179, 2.651, 16.448], [7.244, 10.468, 6.405], [8.555, 5.945, 5.635], [9.135, 7.288, 6.354], [2.668, 4.594, 12.874], [4.534, 1.94, 8.891], [8.223, 7.359, 7.713], [0.26, 7.228, 6.532], [1.817, 6.752, 6.568], [8.934, 8.699, 5.553], [9.557, 1.437, 10.51], [0.884, 1.411, 23.158], [6.801, 5.269, 19.535], [3.478, 3.162, 22.073], [2.873, 6.283, 17.952], [8.727, 6.662, 22.05], [3.096, 9.93, 19.977], [2.362, 4.91, 21.778], [8.357, 10.253, 19.976], [7.607, 4.912, 21.765], [5.23, 2.146, 14.771], [4.849, 3.166, 23.547], [7.291, 10.156, 23.583], [6.143, 1.41, 23.169], [7.187, 8.851, 17.384], [3.479, 6.663, 22.071], [10.143, 4.824, 19.491], [8.725, 10.161, 22.049], [2.035, 3.159, 23.594], [6.85, 0.756, 15.135], [3.83, 6.93, 16.243], [1.146, 7.343, 15.095], [6.144, 4.911, 23.167], [10.093, 3.161, 23.525], [0.888, 4.909, 23.16], [0.483, 10.06, 19.379], [6.013, 7.188, 19.146], [5.724, 8.569, 15.223], [4.888, 1.418, 21.588], [4.889, 8.412, 21.586], [7.292, 6.662, 23.581], [2.034, 6.662, 23.587], [4.353, 0.272, 15.365], [7.608, 8.411, 21.762], [10.136, 1.415, 21.568], [0.573, 3.047, 19.48], [8.449, 3.51, 19.888], [10.136, 8.415, 21.57], [8.62, 6.236, 19.934], [3.277, 2.701, 19.801], [6.145, 8.409, 23.165], [1.456, 8.397, 19.814], [7.292, 3.163, 23.583], [0.888, 8.412, 23.158], [4.564, 8.913, 17.464], [3.477, 10.165, 22.07], [4.848, 10.165, 23.542], [3.477, 8.612, 13.25], [2.033, 10.162, 23.591], [4.888, 8.876, 19.451], [1.812, 8.134, 17.74], [4.216, 3.266, 18.145], [7.255, 6.688, 15.481], [10.094, 6.663, 23.524], [4.848, 6.663, 23.546], [5.267, 2.014, 17.021], [8.826, 9.691, 18.184], [1.324, 4.633, 15.133], [3.72, 8.858, 15.158], [2.234, 6.948, 11.636], [5.86, 7.184, 16.915], [8.725, 3.162, 22.05], [1.605, 1.413, 19.564], [2.36, 1.414, 21.775], [10.136, 4.91, 21.572], [6.84, 3.408, 14.948], [2.363, 8.415, 21.777], [4.886, 4.916, 21.587], [3.362, 7.246, 19.719], [10.092, 10.167, 23.524], [7.607, 1.411, 21.772], [2.181, 4.373, 17.562], [5.916, 10.476, 16.81], [0.299, 5.47, 12.33], [7.21, 8.063, 13.608], [7.758, 4.445, 13.343], [1.885, 9.834, 15.544], [10.153, 5.0, 17.35], [10.334, 10.255, 16.886], [5.735, 0.114, 18.99], [10.23, 1.527, 11.976], [1.044, 0.896, 16.158], [7.395, 5.548, 17.633], [8.717, 6.206, 16.49], [8.441, 2.033, 15.615], [7.128, 1.641, 19.53], [0.981, 6.401, 19.429], [9.574, 7.797, 17.092], [7.953, 0.94, 17.585], [9.324, 5.466, 14.898], [4.635, 5.281, 18.06], [0.712, 8.527, 16.36], [10.48, 6.49, 13.876], [5.906, 3.428, 19.281], [3.541, 3.275, 15.2]]}, "structure_after_r2SCAN": {"cell_angstrom": [10.5, 10.5, 29.0], "elements": "O O O O O Si Si O O O O O O O Si O O Si O O O Si Si Si Si O O Si O O O Si O Si O O O O O O O Si O O O Si O Si O O Si Si O O Si O Si O O Si Si O O O Si O Si O O Si O Si Hf Hf Hf Hf Hf O O O O Hf O O Hf O Hf Hf Hf O O O O Hf O Hf O O O O O O O O O O O O O O O Hf Hf O Hf O Hf O O O Hf O Hf O O O O Hf O Hf O Hf Hf Hf O O O O O O O O O Hf O Lu Lu O O O O O Ti O Ti Lu Lu O O O O O Ti Ti O O", "tags": "1110111100111110000111101000101100000110110110000100000100101100011000012121212121222121221112221112222122112112122122121111221111112122122122111111111111111111111111", "positions_angstrom": [[6.812, 3.467, 11.639], [2.706, 9.519, 10.759], [1.966, 4.702, 10.267], [6.349, 4.383, 5.887], [6.899, 9.106, 9.2], [3.23, 8.245, 11.618], [1.664, 5.509, 11.649], [4.675, 7.658, 11.189], [3.03, 7.819, 6.24], [0.044, 4.913, 8.618], [0.155, 0.503, 9.695], [1.34, 2.468, 13.965], [8.184, 0.704, 10.414], [9.188, 3.224, 13.625], [2.143, 3.906, 14.232], [4.617, 9.996, 6.408], [5.6, 1.878, 5.894], [1.66, 4.864, 8.674], [2.139, 3.711, 7.642], [6.665, 6.402, 12.3], [7.087, 9.357, 11.82], [10.31, 2.11, 13.381], [2.608, 9.812, 9.155], [7.954, 4.515, 6.152], [5.657, 6.375, 10.991], [3.749, 8.804, 8.589], [10.024, 2.492, 7.573], [2.183, 3.877, 6.021], [4.597, 2.432, 10.347], [4.959, 3.397, 7.967], [9.884, 0.987, 14.468], [0.456, 4.293, 16.506], [3.728, 3.622, 5.591], [8.817, 10.15, 6.288], [9.662, 0.844, 5.556], [1.021, 2.878, 5.426], [1.15, 9.013, 8.586], [4.803, 4.992, 11.057], [6.43, 6.551, 9.567], [2.187, 6.271, 8.079], [9.059, 8.023, 13.51], [5.226, 3.437, 11.448], [5.723, 0.973, 8.366], [9.264, 8.814, 10.176], [1.843, 1.611, 17.42], [6.803, 7.678, 8.439], [1.872, 5.429, 5.612], [10.202, 9.527, 9.07], [5.679, 7.827, 7.27], [4.583, 2.895, 12.845], [5.149, 3.364, 6.339], [10.038, 2.383, 5.946], [9.385, 9.998, 7.789], [8.171, 4.303, 7.767], [5.798, 0.552, 6.784], [3.139, 0.882, 8.792], [9.48, 3.697, 8.515], [8.848, 3.365, 5.406], [9.334, 2.989, 9.951], [4.233, 8.568, 7.075], [7.809, 9.615, 10.444], [-0.191, 2.826, 16.336], [7.244, 10.468, 6.405], [8.555, 5.945, 5.635], [9.135, 7.288, 6.354], [2.42, 4.708, 12.865], [4.503, 1.94, 8.842], [8.223, 7.359, 7.713], [0.26, 7.228, 6.532], [1.817, 6.752, 6.568], [8.934, 8.699, 5.553], [9.607, 1.468, 10.457], [0.419, 1.677, 22.931], [6.344, 5.469, 19.306], [3.014, 3.427, 21.846], [2.532, 6.492, 17.757], [8.262, 6.927, 21.823], [2.687, 10.18, 19.751], [1.897, 5.176, 21.551], [7.985, 10.514, 19.765], [7.142, 5.178, 21.539], [5.01, 2.358, 14.678], [4.384, 3.431, 23.32], [6.827, 10.421, 23.356], [5.679, 1.675, 22.943], [6.889, 9.06, 17.249], [3.015, 6.929, 21.844], [9.703, 5.104, 19.285], [8.26, 10.427, 21.822], [1.571, 3.424, 23.368], [6.577, 0.936, 14.954], [3.55, 7.139, 16.092], [0.899, 7.531, 14.877], [5.679, 5.177, 22.94], [9.629, 3.426, 23.298], [0.423, 5.174, 22.933], [0.084, 10.307, 19.147], [5.582, 7.418, 18.938], [5.463, 8.822, 15.107], [4.424, 1.683, 21.361], [4.424, 8.677, 21.36], [6.828, 6.927, 23.354], [1.57, 6.927, 23.36], [4.062, 0.516, 15.2], [7.143, 8.676, 21.536], [9.671, 1.68, 21.342], [0.132, 3.295, 19.251], [8.007, 3.783, 19.665], [9.672, 8.681, 21.343], [8.175, 6.493, 19.722], [2.847, 2.97, 19.594], [5.68, 8.674, 22.938], [1.057, 8.637, 19.57], [6.827, 3.428, 23.356], [0.423, 8.678, 22.931], [4.215, 9.165, 17.256], [3.012, 10.43, 21.843], [4.383, 10.43, 23.315], [3.326, 8.698, 13.163], [1.568, 10.427, 23.364], [4.48, 9.124, 19.245], [1.449, 8.338, 17.506], [3.812, 3.446, 17.906], [6.916, 6.864, 15.284], [9.63, 6.928, 23.298], [4.383, 6.928, 23.32], [5.036, 2.209, 16.895], [8.542, 9.936, 18.007], [1.022, 4.794, 15.053], [3.445, 9.081, 15.049], [2.173, 7.028, 11.508], [5.565, 7.409, 16.758], [8.26, 3.428, 21.823], [1.209, 1.698, 19.345], [1.896, 1.679, 21.548], [9.671, 5.175, 21.345], [6.672, 3.573, 14.811], [1.898, 8.68, 21.55], [4.422, 5.182, 21.36], [2.942, 7.473, 19.518], [9.627, 10.433, 23.297], [7.143, 1.676, 21.545], [1.784, 4.597, 17.449], [5.633, 10.666, 16.633], [0.118, 5.705, 12.169], [6.904, 8.23, 13.476], [7.598, 4.563, 13.183], [1.599, 10.038, 15.346], [9.761, 5.205, 17.16], [10.061, 10.475, 16.684], [5.394, 0.313, 18.824], [10.358, 1.619, 11.884], [0.804, 1.111, 15.951], [7.018, 5.786, 17.438], [8.382, 6.41, 16.26], [8.215, 2.16, 15.429], [6.759, 1.892, 19.263], [0.527, 6.676, 19.248], [9.243, 8.001, 16.821], [7.664, 1.154, 17.384], [9.05, 5.68, 14.686], [4.255, 5.454, 17.924], [0.373, 8.734, 16.105], [10.202, 6.737, 13.683], [5.465, 3.624, 19.113], [3.363, 3.568, 15.241]]}, "run_times": ["melt and quench of 2 cells with the learned potential PET-MAD, 64 runs (166 atoms): 2,174 to 5,168 s each on 4 vCPUs (AMD EPYC, Intel Xeon).", "r²SCAN relaxation, 128 runs (166 atoms): 127 to 1,199 s each on 16 vCPUs (AMD EPYC, Intel Xeon).", "HSE06 single point, 3 runs (166 atoms): 508 to 997 s each on 16 vCPUs (AMD EPYC, Intel Xeon)."]}